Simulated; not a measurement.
{"material": "amorphous Hf₀.₈Al₀.₂O₁.₉ on InP", "family": "amorphous insulators on silicon, germanium and other cubic channels", "design": {"channel": "InP", "host": "Hf", "guest": "Al", "share": 0.2, "nitrogen": 0}, "what": "one cell of amorphous Hf₀.₈Al₀.₂O₁.₉", "formula": "Al8Hf32O76", "method": "Quenched from the melt with the learned potential PET-MAD, which also gave the vibrations, and relaxed with its cell in r²SCAN (our DFT code). The gap with vibrations is from one snapshot, so its difference from the gap at rest is noisy. A gap is at Γ. It passes over one filled level for every 20 anions, and up to as many empty ones that are spread over fewer than ten atoms. The optical permittivity is from r²SCAN in VASP.", "check_against_measurements": {"summary": "This method failed its check, against internal photoemission from one group on 12 channels and photoemission from seven groups on silicon. Between channels, a change in the insulator's conduction edge over the channel's valence edge was 0.68 eV off (root mean square), where 0.5 was allowed and predicting no change gives 0.70. A change of insulator was 0.69 eV off for electrons, against 0.64, and 0.87 for holes, against 0.92. Without silica, both were about twice as far off as predicting no change. Against internal photoemission, the conduction edges of insulators other than silica lay 0.5 eV too low on silicon, on average, and 0.5 eV too high on germanium. Barriers for holes were 0.7 eV too high on average, and Al₂O₃'s and HfO₂'s on silicon 0.9 to 2.3 eV too high. Nine of the alloy channels weren't compared, SiGe among them. The channel's gap, which the barrier for electrons subtracts, is unchecked, as are the density, the permittivity and the bonds.", "properties": {}}, "caveats": ["By our own rule, a cell is partly crystallised if its cations' strongest Bragg peak is over half a perfect crystal's. Glassy ones have 0.15 to 0.4 of it, and some lie between.", "The hybrid's gaps of these glasses can miss those of real films by about 2 eV either way. Silica's is 9.9 eV against a measured 8.9 (Afanas'ev and Stesmans, 2000)."], "quench_ps": 13.8, "partly_crystallised": false, "density_g_cm3": 7.54, "optical_permittivity_zz": 3.611, "gap_ev": {"r2scan": 4.826, "hse06": 5.817, "dielectric_dependent_pbe0": 6.848, "dielectric_dependent_pbe0_with_vibrations": 6.465}, "cations": {"Al": {"anions_around": 4.625, "median_bond_angstrom": 1.8}, "Hf": {"anions_around": 6.469, "median_bond_angstrom": 2.113}}, "largest_force_left_ev_angstrom": 0.035, "structure_from_learned_potential": {"lattice_angstrom": [[11.66, 0.0, 0.0], [0.0, 11.66, 0.0], [0.0, 0.0, 11.66]], "sites_fractional": [["Al", 0.4413, 0.9368, 0.2351], ["O", 0.5618, 0.1769, 0.6563], ["O", 0.7979, 0.3298, 0.3115], ["O", 0.8652, 0.4369, 0.0209], ["O", 0.0263, 0.8286, 0.8804], ["O", 0.3612, 0.2052, 0.3832], ["Hf", 0.5307, 0.521, 0.4621], ["Al", 0.6548, 0.3755, 0.2734], ["O", 0.9862, 0.5608, 0.2591], ["Hf", 0.2617, 0.8172, 0.3668], ["O", 0.2776, 0.7164, 0.0012], ["O", 0.7909, 0.087, 0.3184], ["Hf", 0.2187, 0.8764, 0.6409], ["Hf", 0.7134, 0.1234, 0.1739], ["O", 0.249, 0.4913, 0.1857], ["O", 0.2927, 0.385, 0.9592], ["O", 0.7516, 0.2988, 0.5947], ["Hf", 0.5254, 0.1819, 0.826], ["O", 0.6779, 0.0451, 0.785], ["O", 0.1457, 0.1448, 0.793], ["Hf", 0.5796, 0.5244, 0.7814], ["Al", 0.9329, 0.2999, 0.0325], ["O", 0.5514, 0.0368, 0.2401], ["O", 0.5539, 0.3516, 0.8523], ["Al", 0.2519, 0.1779, 0.6895], ["Hf", 0.6329, 0.8459, 0.7978], ["O", 0.177, 0.1666, 0.5371], ["O", 0.6672, 0.4064, 0.1194], ["O", 0.1268, 0.3828, 0.3655], ["O", 0.0257, 0.3368, 0.1541], ["O", 0.3037, 0.9744, 0.2994], ["O", 0.9468, 0.0752, 0.8667], ["O", 0.8056, 0.855, 0.2597], ["O", 0.9902, 0.4059, 0.6988], ["Hf", 0.0944, 0.9891, 0.857], ["Hf", 0.5119, 0.8472, 0.4866], ["O", 0.4721, 0.0224, 0.4649], ["O", 0.6857, 0.8991, 0.4715], ["O", 0.5977, 0.5182, 0.297], ["Hf", 0.9297, 0.5931, 0.0715], ["Hf", 0.5213, 0.1654, 0.3607], ["O", 0.0696, 0.9612, 0.6729], ["Hf", 0.7055, 0.3692, 0.9489], ["O", 0.535, 0.4301, 0.6206], ["O", 0.9614, 0.7592, 0.1387], ["O", 0.4159, 0.8811, 0.0991], ["Hf", 0.8261, 0.4488, 0.6362], ["Al", 0.3037, 0.6257, 0.1245], ["O", 0.1159, 0.7159, 0.3925], ["O", 0.143, 0.7254, 0.6866], ["Al", 0.8051, 0.9472, 0.3812], ["Hf", 0.9548, 0.7514, 0.3172], ["Hf", 0.0678, 0.5687, 0.6765], ["Hf", 0.6685, 0.0374, 0.6035], ["O", 0.4513, 0.8183, 0.3288], ["Hf", 0.8305, 0.2192, 0.4547], ["O", 0.1969, 0.0013, 0.9902], ["O", 0.7397, 0.9887, 0.0723], ["Hf", 0.8869, 0.7494, 0.813], ["Hf", 0.749, 0.7059, 0.5618], ["Hf", 0.783, 0.078, 0.9237], ["O", 0.6268, 0.5374, 0.9523], ["Hf", 0.998, 0.2438, 0.7923], ["O", 0.9792, 0.1987, 0.6251], ["O", 0.9933, 0.183, 0.4099], ["O", 0.3068, 0.0353, 0.6401], ["O", 0.5572, 0.9061, 0.6539], ["O", 0.9251, 0.3859, 0.4817], ["O", 0.5698, 0.344, 0.4222], ["O", 0.2697, 0.6914, 0.2537], ["O", 0.4385, 0.0578, 0.9009], ["O", 0.833, 0.6867, 0.9629], ["O", 0.7762, 0.8785, 0.9014], ["O", 0.4914, 0.8165, 0.8967], ["O", 0.0011, 0.6211, 0.839], ["O", 0.2032, 0.3314, 0.6725], ["Hf", 0.3154, 0.4104, 0.7957], ["O", 0.4154, 0.5444, 0.789], ["O", 0.1334, 0.512, 0.5296], ["Hf", 0.9657, 0.4, 0.3032], ["Hf", 0.7884, 0.8138, 0.0909], ["O", 0.1918, 0.538, 0.796], ["O", 0.8899, 0.6262, 0.6556], ["O", 0.845, 0.1871, 0.0837], ["O", 0.7833, 0.6284, 0.165], ["O", 0.5974, 0.2421, 0.2273], ["O", 0.6269, 0.7579, 0.0851], ["O", 0.7892, 0.8326, 0.6833], ["O", 0.058, 0.3118, 0.9434], ["O", 0.9525, 0.9137, 0.413], ["O", 0.4539, 0.6269, 0.1033], ["O", 0.8448, 0.6974, 0.4282], ["O", 0.1029, 0.5679, 0.0238], ["O", 0.5723, 0.6884, 0.508], ["Hf", 0.3444, 0.933, 0.9472], ["Hf", 0.0189, 0.0437, 0.5221], ["O", 0.3386, 0.8099, 0.5244], ["O", 0.3631, 0.538, 0.4266], ["O", 0.835, 0.055, 0.5418], ["O", 0.7457, 0.4489, 0.7844], ["Hf", 0.0879, 0.3251, 0.5353], ["O", 0.7139, 0.5341, 0.5405], ["Hf", 0.6259, 0.5755, 0.1253], ["Hf", 0.2068, 0.546, 0.3632], ["Hf", 0.1608, 0.4125, 0.0556], ["Al", 0.4856, 0.7598, 0.0371], ["O", 0.654, 0.1574, 0.4728], ["O", 0.6489, 0.1898, 0.9675], ["O", 0.6463, 0.6829, 0.7455], ["O", 0.8428, 0.2596, 0.8789], ["Al", 0.601, 0.2984, 0.5708], ["O", 0.3706, 0.2408, 0.7661], ["O", 0.245, 0.8683, 0.8156], ["Hf", 0.1579, 0.6948, 0.8773], ["Hf", 0.3008, 0.0683, 0.4599], ["O", 0.1686, 0.9428, 0.4722]]}, "structure_after_r2scan": {"lattice_angstrom": [[11.753, -0.069, -0.06], [-0.069, 11.602, 0.01], [-0.06, 0.01, 11.539]], "sites_fractional": [["Al", 0.44, 0.937, 0.2365], ["O", 0.5614, 0.1755, 0.6535], ["O", 0.7965, 0.3278, 0.3095], ["O", 0.8695, 0.4377, 0.0198], ["O", 0.0288, 0.8275, 0.885], ["O", 0.365, 0.2069, 0.3824], ["Hf", 0.5307, 0.5191, 0.4592], ["Al", 0.6546, 0.375, 0.2713], ["O", 0.9841, 0.5636, 0.2559], ["Hf", 0.2574, 0.8197, 0.3657], ["O", 0.2871, 0.7161, 0.0012], ["O", 0.791, 0.0842, 0.3169], ["Hf", 0.2139, 0.8766, 0.6421], ["Hf", 0.7133, 0.1258, 0.1714], ["O", 0.2541, 0.4876, 0.1947], ["O", 0.2944, 0.388, 0.9678], ["O", 0.7522, 0.2969, 0.5943], ["Hf", 0.526, 0.1833, 0.8238], ["O", 0.6782, 0.0444, 0.7844], ["O", 0.1511, 0.1395, 0.7968], ["Hf", 0.5772, 0.5233, 0.7792], ["Al", 0.9354, 0.2998, 0.0293], ["O", 0.5518, 0.0352, 0.2404], ["O", 0.5559, 0.3512, 0.8516], ["Al", 0.2512, 0.1776, 0.6903], ["Hf", 0.6336, 0.845, 0.7995], ["O", 0.185, 0.1757, 0.5378], ["O", 0.6727, 0.4076, 0.1178], ["O", 0.1215, 0.3867, 0.3666], ["O", 0.0251, 0.3353, 0.1559], ["O", 0.3039, 0.977, 0.2981], ["O", 0.9532, 0.0769, 0.8748], ["O", 0.8059, 0.8516, 0.2559], ["O", 0.9847, 0.4073, 0.7013], ["Hf", 0.0965, 0.9887, 0.8647], ["Hf", 0.506, 0.8442, 0.4895], ["O", 0.4709, 0.021, 0.4659], ["O", 0.6831, 0.8948, 0.4692], ["O", 0.5996, 0.5181, 0.2948], ["Hf", 0.9333, 0.5985, 0.0509], ["Hf", 0.5222, 0.1649, 0.3586], ["O", 0.0675, 0.9598, 0.6748], ["Hf", 0.7091, 0.3696, 0.9473], ["O", 0.5384, 0.4288, 0.6174], ["O", 0.9608, 0.7618, 0.1286], ["O", 0.4185, 0.8807, 0.0994], ["Hf", 0.8242, 0.4492, 0.6356], ["Al", 0.3064, 0.6227, 0.1275], ["O", 0.1127, 0.7173, 0.3917], ["O", 0.1334, 0.7272, 0.693], ["Al", 0.8029, 0.9428, 0.3786], ["Hf", 0.9509, 0.7451, 0.3104], ["Hf", 0.0653, 0.5669, 0.682], ["Hf", 0.6693, 0.0352, 0.6021], ["O", 0.446, 0.8177, 0.33], ["Hf", 0.8308, 0.2168, 0.4535], ["O", 0.2009, 0.9973, 0.998], ["O", 0.7369, 0.9902, 0.0704], ["Hf", 0.8897, 0.7535, 0.8095], ["Hf", 0.7459, 0.7074, 0.5589], ["Hf", 0.7877, 0.0793, 0.9226], ["O", 0.6258, 0.5373, 0.9501], ["Hf", 0.0082, 0.245, 0.7925], ["O", 0.9819, 0.1966, 0.6259], ["O", 0.9937, 0.181, 0.4117], ["O", 0.3049, 0.0345, 0.6415], ["O", 0.557, 0.9038, 0.6549], ["O", 0.924, 0.3844, 0.4811], ["O", 0.5727, 0.3426, 0.4191], ["O", 0.266, 0.6913, 0.2538], ["O", 0.4361, 0.0641, 0.9032], ["O", 0.8225, 0.6873, 0.9514], ["O", 0.7838, 0.8834, 0.8988], ["O", 0.4908, 0.8187, 0.8946], ["O", 0.9973, 0.6185, 0.8563], ["O", 0.1849, 0.3282, 0.6911], ["Hf", 0.3097, 0.4101, 0.8022], ["O", 0.4138, 0.5404, 0.7854], ["O", 0.1346, 0.5114, 0.5371], ["Hf", 0.9622, 0.4033, 0.3008], ["Hf", 0.7869, 0.8139, 0.085], ["O", 0.19, 0.541, 0.8014], ["O", 0.8911, 0.6284, 0.6591], ["O", 0.8466, 0.1877, 0.0828], ["O", 0.7879, 0.6311, 0.1554], ["O", 0.596, 0.2419, 0.2227], ["O", 0.6254, 0.7581, 0.078], ["O", 0.7877, 0.8342, 0.6812], ["O", 0.0634, 0.3142, 0.9457], ["O", 0.9493, 0.9122, 0.4126], ["O", 0.4553, 0.6246, 0.1078], ["O", 0.8431, 0.6968, 0.4267], ["O", 0.1126, 0.5704, 0.032], ["O", 0.5705, 0.6866, 0.5059], ["Hf", 0.3467, 0.9346, 0.9483], ["Hf", 0.0159, 0.0392, 0.5209], ["O", 0.3332, 0.8089, 0.5261], ["O", 0.363, 0.5368, 0.4293], ["O", 0.8344, 0.0529, 0.5427], ["O", 0.7436, 0.4498, 0.7829], ["Hf", 0.085, 0.3252, 0.5365], ["O", 0.7148, 0.5344, 0.5372], ["Hf", 0.6288, 0.5771, 0.1229], ["Hf", 0.2067, 0.5471, 0.3664], ["Hf", 0.163, 0.4111, 0.065], ["Al", 0.4818, 0.7572, 0.0355], ["O", 0.6556, 0.155, 0.4703], ["O", 0.6535, 0.1911, 0.9637], ["O", 0.6431, 0.6833, 0.742], ["O", 0.8501, 0.2616, 0.8779], ["Al", 0.6029, 0.2971, 0.569], ["O", 0.3711, 0.2464, 0.7599], ["O", 0.2453, 0.869, 0.8172], ["Hf", 0.1587, 0.6958, 0.8841], ["Hf", 0.3018, 0.0712, 0.46], ["O", 0.1666, 0.9463, 0.4706]]}, "run_times": ["r²SCAN and HSE06 on the channel's crystal in our DFT code (8 atoms): 28 s on 16 vCPUs (AMD EPYC).", "melt, quench and vibrations of the glass with PET-MAD, 6 runs (116 atoms): 1,861 to 2,797 s each on 4 vCPUs (AMD EPYC).", "r²SCAN relaxation of the glass in our DFT code, 6 runs (116 atoms): 190 to 754 s each on 16 vCPUs (AMD EPYC, Intel Xeon).", "levels of the glass in our DFT code, once with HSE06 and twice with dielectric-dependent PBE0, 6 runs (116 atoms): 586 to 992 s each on 16 vCPUs (AMD EPYC, Intel Xeon).", "melt and quench of the insulator on the channel with PET-MAD, 10 runs (245 atoms): 903 to 2,531 s each on 16 vCPUs (AMD EPYC, Intel Xeon).", "r²SCAN relaxation of the stack in our DFT code, 10 runs (245 atoms): 271 to 1,148 s each on 16 vCPUs (AMD EPYC, Intel Xeon)."]}